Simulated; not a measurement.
{"formula": "Li4GdOsO6", "space_group": "C2", "property": "magnetic ground state among collinear orders", "method": {"name": "r²SCAN", "program": "dft", "known_error": "On compounds whose moments are Gd's in our tests, it told rightly whether a magnet has a net moment or is an antiferromagnet in 74 of 88, and gave a net moment to 14 of the 68 antiferromagnets. Its competing phases and elements may have used any of our builds. Put on one zero, their energies agreed within 0.13 meV per atom in nine of ten, but about one magnetic run in fifty ended in another state."}, "notes": ["The moments are spins alone, and a site's is that within a sphere whose radius is about 0.4 of its atom's shortest bond. That holds only a third to three quarters of a 4d or 5d ion's spin.", "A label such as O1 counts that element's sites, in the structure's order.", "The values with spin–orbit coupling rest on a further run, with no atom moved and the spins started along c. All the others leave it out.", "With spin–orbit coupling a gap in r²SCAN is usually too narrow, so it needn't be nearer the real one than the gap without.", "The magnetic orders were compared without spin–orbit coupling, which is strong on Os, and can change which is lowest."], "caution": "Some of these results are doubtful; see the notes after them.", "values": {"magnetic_order": "antiferromagnetic", "kind_of_order_is_decided_in_this_method": true, "net_moment_μB_per_formula_unit": 0.0, "site_moments_μB": {"Gd": [6.8, -6.8], "Os": [1.37, -1.37], "O1": [0.14, -0.14], "O2": [0.13, -0.13], "O3": [0.12, -0.12]}, "with_spin_orbit": {"sizes_of_spin_moments_μB": {"Gd": 6.78, "Os": 1.32}}, "without_it_on_the_same_k_points": {"sizes_of_spin_moments_μB": {"Gd": 6.8, "Os": 1.37}}, "list_of_orders": [{"order": "the ground state's order (spins opposed in all of the Os–Os pairs at 5.15 Å, none at 5.35 Å, none at 5.53 Å and all of the Gd–Os pairs at 3.15 Å)", "energy_meV_per_magnetic_atom": -49}, {"order": "Gd opposed to Os (spins opposed in none of the Os–Os pairs at 5.15 Å, none at 5.35 Å, none at 5.53 Å and all of the Gd–Os pairs at 3.15 Å)", "energy_meV_per_magnetic_atom": -47}, {"order": "spins opposed in all of the Os–Os pairs at 5.15 Å, none at 5.35 Å, all at 5.53 Å and all of the Gd–Os pairs at 3.15 Å", "energy_meV_per_magnetic_atom": -37}, {"order": "parallel spins", "energy_meV_per_magnetic_atom": 0}]}, "structure": {"cell": {"a": 5.332, "b": 9.603, "c": 5.162, "beta": 106.98}, "sites": [["Li", "2a", 0, 0, 0], ["Li", "2a", 0, 0.2711, 0], ["Li", "2a", 0, 0.6744, 0], ["Li", "2b", 0, 0.8041, 0.5], ["Gd", "2b", 0, 0.4706, 0.5], ["Os", "2b", 0, 0.1406, 0.5], ["O", "4c", 0.2062, -0.0065, 0.7357], ["O", "4c", 0.2355, 0.145, 0.2647], ["O", "4c", 0.2229, 0.2864, 0.7349]], "relaxed_in": "r²SCAN", "starting_structure": "a calculated one from the Open Quantum Materials Database"}, "ground_state": {"method": "r²SCAN", "program": "dft", "energy_above_hull_meV_per_atom": 40}, "notes_on_the_results": {"notes": ["By their coarse meshes of k-points, the list's energies can be several meV off.", "Os spins are opposed in all of the Os–Os pairs at 5.16 Å and in none at 5.33 Å. Gd spins are opposed in all of the Gd–Gd pairs at 5.16 Å and in none at 5.33 Å.", "This is the lowest state found from 12 collinear starts. The list's distances and energies, per Gd or Os atom, are from rougher runs with fewer k-points, on the structure relaxed from parallel spins. With the two compared states relaxed and with the full k-points, this state lies 51 meV per Gd or Os atom below parallel spins. The list leaves out further states, from −35 up.", "Without a U, the gap in r²SCAN of a compound with moments on an open d shell can be several times too narrow."]}}